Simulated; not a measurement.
{"formula": "ScHf5Si4", "space_group": "P4/m", "property": "Bader charges", "method": {"name": "r²SCAN, with Bader's analysis of the density", "program": "our DFT code", "known_error": "In our tests on over 100 crystals, our DFT code's and VASP's mean charges of an element differed by 0.01 e in the median, and by about 0.3 e at most, in perchlorates, where our DFT code's match a calculation with all the electrons."}, "notes": ["Sites are numbered by element in the order of the structure's list, and are given only where an element's atoms differ by 0.05 e or more.", "A Bader charge is not an oxidation state: in a salt it's usually smaller, and in an alloy it also counts how the atoms share the space.", "Our own script averages the atoms' charges, and gives any maximum of the density on a bond between two like atoms of a non-metal or metalloid to those atoms.", "Electrons between the atoms, as in an electride, count as an atom's unless the density has a maximum there.", "The values leave out spin–orbit coupling."], "caution": "The crystal's structure or ground state is in some doubt; see the notes after the results.", "structure": {"cell": {"a": 7.01, "c": 3.679}, "sites": [["Sc", "1a", 0, 0, 0], ["Hf", "1c", 0.5, 0.5, 0], ["Hf", "4k", 0.1753, 0.3313, 0.5], ["Si", "4j", 0.1237, 0.624, 0]], "relaxed_in": "r²SCAN", "starting_structure": "a calculated one from the Materials Project"}, "values": {"mean_charges_e": {"Sc": 1.38, "Hf": 1.12, "Si": -1.74}, "charges_of_unlike_sites_e": {"Hf1": 0.97, "Hf2": 1.16}, "mean_basin_volumes_Å3": {"Sc": 11.7, "Hf": 16.4, "Si": 21.8}}, "ground_state": {"method": "r²SCAN", "program": "our DFT code", "energy_above_hull_meV_per_atom": 26, "magnetic_order": "ferromagnetic"}, "notes_on_the_results": {"notes": ["The remaining notes are on the crystal's structure and ground state.", "DFT often gives a metal weak moments that the real one lacks, so this one's may not be real."]}, "run_times": {"this_property": ["Our DFT code, r²SCAN single point with Bader charges (10 atoms, 450 k-points, spin-polarised): 33 s on 16 vCPUs (AMD EPYC)."]}}